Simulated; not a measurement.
{"formula": "BiFePaO6", "space_group": "Cmm2", "property": "refractive index and optical absorption", "method": {"name": "r²SCAN+U by independent particles, moved to HSE06's gap, without excitons, local fields, phonons or spin–orbit coupling", "program": "dft", "known_error": "We have no test on magnets, and in our tests on 54 other crystals with direct gaps over 1.2 eV, it missed the refractive index measured below the gap by 3% on average."}, "notes": ["HSE06 can hold up moments and open a false gap in a compound that is really a metal, as many with one d electron or a mixed valence are.", "The onsets share the error of HSE06's gap. In our tests on 44 magnetic insulators of 3d metals, HSE06 missed the measured gap, mostly an edge of absorption, by 0.7 eV on average, and was usually too wide.", "Coordinates of k are in the reciprocal axes of the conventional cell.", "The remaining notes are on the crystal's structure and ground state.", "Few compounds of Pa have been made, so a missing competing phase is likelier than usual.", "In our tests on oxides, the gap in r²SCAN with a U missed measured ones by 0.5 eV on average, and was about as often too wide as too narrow.", "r²SCAN+U can choose the wrong magnetic order, or give one to a crystal that really has none."], "caution": "Some of these results are doubtful; see the notes after them.", "structure": {"cell": {"a": 6.923, "b": 7.1, "c": 10.073}, "sites": [["Bi", "2a", 0, 0, 0], ["Bi", "2b", 0, 0.5, 0.4988], ["Fe", "2a", 0, 0, 0.3356], ["Fe", "2b", 0, 0.5, 0.8352], ["Pa", "2a", 0, 0, 0.6679], ["Pa", "2b", 0, 0.5, 0.1647], ["O", "4d", 0.2898, 0, 0.3176], ["O", "4d", 0.3057, 0, 0.6931], ["O", "4d", 0.3069, 0, 0.9929], ["O", "4e", 0, 0.1766, 0.4916], ["O", "4e", 0, 0.1866, 0.1629], ["O", "4e", 0, 0.2021, 0.8438]], "relaxed_in": "r²SCAN+U (U = 2.5 eV on Fe)", "starting_structure": "a calculated one from the Alexandria database"}, "values": {"refractive_index_at_long_wavelengths": 2.33, "electronic_permittivity": 5.42, "refractive_index_at_589_nm": 2.48, "refractive_index_at_589_nm_by_polarisation": {"along a": 2.48, "along b": 2.42, "along c": 2.56}, "birefringence_at_long_wavelengths": 0.17, "birefringence_at_589_nm": 0.142, "abbe_number": null, "onset_of_direct_absorption_at_1_per_μm_eV": 1.72, "onset_above_band_gap_eV": 0.4, "onset_of_direct_absorption_at_10_per_μm_eV": 2.9, "direct_absorption_at_589_nm_per_μm": 1.8, "efficiency_of_an_ideal_solar_cell_0.5_μm_thick_by_direct_absorption_percent": 18.6}, "ground_state": {"method": "r²SCAN+U", "program": "dft", "energy_above_hull_meV_per_atom": 129, "magnetic_order": "ferrimagnetic"}, "notes_on_the_results": {"notes": ["Every transition is moved up by 0.70 eV, which makes the least direct gap 1.62 eV, as in HSE06. The band gap in HSE06 is 1.31 eV, and without phonons nothing is absorbed between the two.", "The transition across r²SCAN+U's least direct gap, at a point near k = (0, 0.57, 0.06), is weak: its Kane energy 2|p|²/m is 0.02 eV, as a mean over polarisations (0.00 along a, 0.01 along b and 0.05 along c). No transition at that point up to 3.0 eV higher has a mean Kane energy of 1 eV.", "Some polarisation reaches 1 per μm at 1.63 eV, and at 2.07 eV all of them do, a spread of 0.43 eV. By axis, it is first reached at 2.07 eV along a, 1.88 eV along b and 1.63 eV along c.", "Up to 9 eV, the mean ε₂, smoothed by 0.1 eV, has peaks of 4.7 at 5.1 eV and 6.1 at 6.7 eV.", "Light of 589 nm lies above the direct gap, so the index there is the real part of a complex one, which we haven't tested and which can change fast with the wavelength. The mean index rises by 0.1493 from 656 to 486 nm, for an Abbe number of 9.9, which doesn't count, since the crystal absorbs at or near those wavelengths.", "Sunlight (AM1.5G) offers 35.6 mA/cm² above the band gap of 1.31 eV, of which a film 500 nm thick on a mirror, with no reflection at its front, absorbs 20.1 by direct transitions. With only the radiative loss of a perfect absorber with that gap, a film's efficiency would be 18.6%. With so indirect a gap a real film also absorbs with a phonon's help, as silicon does, and could be far more efficient.", "In a magnet one shift for all transitions is crude, and those within an ion's own shell, which colour many such crystals, are missing. If p, d or f levels of Bi and Pa form a band edge, spin–orbit coupling mixes them, which can brighten a weak or forbidden transition, though not one that parity forbids, and can shrink the spread between polarisations. r²SCAN+U misplaces the f levels of Pa, so the transitions from or to them are unreliable.", "The remaining notes are on the crystal's structure and ground state.", "The crystal's relaxation began in space group P4_2nm with 18 atoms in the primitive cell, and didn't keep that symmetry.", "Its opposed Fe moments are equal, as in an antiferromagnet, and it counts as ferrimagnetic only because no symmetry relates their sites.", "Against the structure on which the magnetic orders were first compared, the lowest one's relaxation strains the crystal by up to 1.3% and shifts atoms by up to 0.18 Å."]}, "run_times": {"this_property": ["HSE06 single point with band energies (18 atoms, 30 k-points, bands at 7 k-points, spin-polarised): 5.7 min on 16 vCPUs (Intel Xeon).", "r²SCAN+U single point with independent-particle optics, 2 runs (18 atoms, 180 k-points, spin-polarised): 59 s (1 k-point for the optics, 58 empty bands) and 12 min (88 empty bands, k·p interpolation between the k-points) on 16 vCPUs (Intel Xeon).", "Together these used 4.9 vCPU-hours."]}}